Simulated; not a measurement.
{"step": "CH2CNCH* → CH2CNC* + H*", "face": "RuAl(100)", "about": "Part of a network of reactions for the thermal atomic layer deposition of RuAl on itself. The slab was cut from the crystal at rev-vdW-DF2's lattice (a = 2.993 Å), and is 8.8 Å thick, with its lowest 57% of atoms held and Al outermost. In rev-vdW-DF2 it had the lowest surface energy of 8 endings of 5 low-index faces that aren't polar, each in its smallest cell, at chemical potentials midway between those of the film's equilibria with its two neighbouring solids. In rev-vdW-DF2's tests of this slab with Cl, CO and an adatom, a finer k-mesh than the energies' moved an energy of adsorption by up to 0.02 eV (0.9%), a wider cell (where the site was the same) by 0.02 eV (0.9%), and more held layers by 0.02 eV (1.2%), where the percentages are of those energies' mean size.", "method": "Plane-wave PAW DFT in our DFT code. rev-vdW-DF2 made the structures and vibrations, from starts that learned potentials proposed, and r²SCAN+rVV10, optB88-vdW and RPBE are single points on those structures. optB88-vdW is close kin to rev-vdW-DF2, so their agreement shows little, and RPBE has no dispersion, so it binds large fragments too weakly. A star marks what is adsorbed. Each fragment is alone in its cell on a clean face, where a film that grows is crowded and rough. Energies are electronic, with no zero-point energy unless they say so. The slab is Al48Ru36, with its lowest 48 atoms held, in a cell of 1.07 nm² by 25 Å, with a dipole correction. Its k-mesh is 2×2 shifted for structures and 3×3 for energies, which are extrapolated from a Gaussian smearing of 0.2 eV. Each energy had a search for lower electronic states. rev-vdW-DF2's also tested for a magnet, and the other methods have spin only where it found one. Wavenumbers are with the slab held still, so by the reduced mass the stretch of a bond to one of its atoms is too low, by up to about half where that atom is much the lighter. Reactants and products are each at their lowest found, and apart, from runs that aren't among those timed here. Atoms count as bonded within 1.22 times the sum of their covalent radii plus 0.1 Å, and hollows of different stacking aren't told apart.", "search": "The learned potential PET-MAD began 18 scans and 40 guesses with the bonds half made, and refined the lowest, which it also tried at 24 other places. Another learned potential climbed from 32 copies of the lowest tops. A second search began from a low pose of CH2CNCH* that DFT had relaxed, and DFT also tried pulling that apart. DFT tried 3 of the lowest paths, and a lower one may exist. Moves between sites and conformers are taken to be faster than the step. One calculator jumped between all these structures, which is the likely cause of any warning on its trajectory's energy.", "known_errors": ["Against 15 barriers of small molecules on Ru, Rh, Ir and NiAl, derived from measurements (three are those of functionals that match molecular beams, one of them RPBE), the mean absolute error was 0.41 eV (46% of the mean size) in rev-vdW-DF2, 0.50 (55%) in r²SCAN+rVV10, 0.35 (39%) in optB88-vdW and 0.16 (18%) in RPBE. On average rev-vdW-DF2 put the 7 from the gas 0.56 eV (77%) too low, the 5 splittings on the surface 0.29 eV (31%) too low and the 3 recombinations 0.28 eV (22%) too high. In rev-vdW-DF2, 29 differences between them of over 0.2 eV (0.87 on average) were 58% off, and 86% had the right sign. So rev-vdW-DF2 missed our pass mark (0.2 eV and 25%, with differences under 50% off and 85% right in sign). RPBE met it. Trends between faces are barely tested. No measured case had a halogen, a precursor or a large ligand, or was on Mo or a silicide.", "A random 162 steps were searched again on PET-MAD alone, about three times as hard and from another seed. In rev-vdW-DF2 its top was over 0.1 eV lower (about 14% of a typical barrier) in 24, and that much higher in 11. Only 10 of the lower ones were converged saddles that lead to the products, and those were at most 0.5 eV lower.", "As a test of the program alone, VASP made r²SCAN+rVV10 single points on the same structures for 1099 steps of smaller fragments without spin. Its barriers differed from our DFT code's by a mean 0.004 eV (0.6% of their mean size), and by at most 0.03."], "outcome": "The top is a saddle that was converged on DFT's forces, with a negative curvature along its mode. DFT relaxations from its two sides gave the structures before and after it. Those could stop at 0.05 eV/Å, so either may be a shelf and no true minimum.", "top_above_the_reactants_eV": {"rev-vdW-DF2": 1.42, "r²SCAN+rVV10": 1.5, "optB88-vdW": 1.4, "RPBE": 1.4, "range": "0.10 eV, 7% of their mean size (0.10 eV without RPBE)"}, "reaction_energy_eV": {"rev-vdW-DF2": 0.89, "r²SCAN+rVV10": 0.97, "optB88-vdW": 0.8, "RPBE": 0.76, "range": "0.21 eV, 25% of their mean size (0.17 eV without RPBE)", "signs": "agree"}, "rates": {"about": "By transition-state theory, at kT/h over the highest in free energy of the top and the two sides, with no tunnelling, diffusion or count of equivalent paths. Where two fragments meet, a constant is per site, and is to be multiplied by both coverages. The adsorbate's atoms vibrate harmonically on a rigid slab, with imaginary modes and those under 50 cm⁻¹ raised to that, which understates the entropy of what is loosely bound.", "°C": [200, 300, 400], "forward": {"rev-vdW-DF2_zero_point_change_to_the_top_eV": -0.16, "rev-vdW-DF2_prefactor_over_the_top_at_300_°C_per_s": "4.4e+13", "log10_rate_constant_per_s": {"rev-vdW-DF2": [0.0, 2.5, 4.2], "r²SCAN+rVV10": [-0.7, 1.9, 3.7], "optB88-vdW": [0.3, 2.7, 4.4], "RPBE": [0.3, 2.7, 4.4], "range": [1.0, 0.8, 0.7], "range_without_RPBE": [1.0, 0.8, 0.7]}}, "backward": {"rev-vdW-DF2_zero_point_change_to_the_top_eV": -0.03, "rev-vdW-DF2_prefactor_over_the_top_at_300_°C_per_s": "3.2e+12", "log10_rate_constant_per_s": {"rev-vdW-DF2": [7.1, 8.1, 8.7], "r²SCAN+rVV10": [7.1, 8.1, 8.7], "optB88-vdW": [6.4, 7.5, 8.2], "RPBE": [5.9, 7.1, 7.9], "range": [1.2, 1.0, 0.8], "range_without_RPBE": [0.7, 0.6, 0.5]}}}, "in_rev-vdW-DF2": {"apart": {"CH2CNCH*": "C to 1 Al (×3)", "CH2CNC*": "C to 1 Al (×2)", "H*": "H to 1 Al"}, "along_the_path": {"before": {"eV_against_the_top_on_the_structures_mesh": -1.11, "parting_C1–H2_Å": 1.11, "bonded": "C to 1 Al (×2); N to 1 Al"}, "top": {"eV_against_the_top_on_the_structures_mesh": 0.0, "parting_C1–H2_Å": 1.76, "bonded": "C to 1 Al (×2); H to 1 Al"}, "after": {"eV_against_the_top_on_the_structures_mesh": -0.29, "parting_C1–H2_Å": 2.81, "bonded": "C to 1 Al (×2); H to 1 Al"}}, "at_the_top": {"bonds_to_the_slab_Å": {"C1–Al(s)": [2.08], "H2–Al(s)": [1.69], "C4–Al(s)": [2.07]}, "own_bonds_Å": {"C1–N3": 1.23, "N3–C4": 1.39, "C4–C5": 1.34, "C5–H6": 1.09, "C5–H7": 1.09}, "bader_charge_e": -1.83, "bader_charges_e": {"C1": 0.29, "H2": -0.56, "N3": -1.38, "C4": -0.16, "C5": -0.05, "H6": 0.01, "H7": 0.03}, "work_function_eV": {"clean": 3.36, "with_it": 3.94}, "largest_move_of_a_slab_atom_Å": 0.24, "wavenumbers_cm-1": "592i 70 134 147 219 255 360 367 479 547 705 782 856 887 1076 1369 1465 1567 1757 3030 3114", "structure_Å": "C1 0.00 0.00 1.80; H2 -0.04 -1.76 1.78; N3 -1.07 0.33 2.31; C4 -2.39 -0.10 2.23; C5 -3.16 -0.23 3.33; H6 -4.19 -0.57 3.22; H7 -2.80 -0.01 4.33; Al(s) 1.21 0.35 0.15; Al(s) -0.33 -2.12 0.16; Al(s) -2.85 -0.43 0.24"}}, "doubts": ["Some of these results are doubtful; see the notes after them."], "notes_on_the_results": {"doubts": ["The top had the program's warning on its electronic state: density in vacuum."]}, "run_times": ["a search for a fragment's poses with the learned potential PET-MAD (91 atoms): 582 s on 16 vCPUs (Intel Xeon).", "a search for a step's saddles with the learned potential PET-MAD, 2 runs (91 atoms): 1,093 to 1,254 s each on 16 vCPUs (AMD EPYC, Intel Xeon).", "rev-vdW-DF2 search for a saddle and its ends in our DFT code, with the learned potential PET-MAD choosing the steps, 4 runs (91 atoms): 309 to 5,226 s each on 16 vCPUs (AMD EPYC, Intel Xeon).", "rev-vdW-DF2 relaxation of a slab in our DFT code (84 atoms): 28 s on 16 vCPUs (AMD EPYC).", "rev-vdW-DF2 single point on a slab in our DFT code, with a search for lower electronic states, 3 runs (84 to 91 atoms): 19 to 233 s each on 16 vCPUs (AMD EPYC).", "r²SCAN+rVV10 single point on a slab in our DFT code, with a search for lower electronic states, 2 runs (84 to 91 atoms): 89 to 256 s each on 16 vCPUs (AMD EPYC).", "optB88-vdW single point on a slab in our DFT code, with a search for lower electronic states, 2 runs (84 to 91 atoms): 33 to 42 s each on 16 vCPUs (AMD EPYC).", "RPBE single point on a slab in our DFT code, with a search for lower electronic states, 2 runs (84 to 91 atoms): 21 to 45 s each on 16 vCPUs (AMD EPYC, Intel Xeon).", "searches for saddles and their ends with a learned potential, and not DFT (91 atoms): 6 s on one shared H100.", "rev-vdW-DF2 force constants of an adsorbate by finite differences in our DFT code, 2 runs (91 atoms): 245 to 311 s each on 16 vCPUs (AMD EPYC)."]}